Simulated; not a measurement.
{"formula": "Ga4Se3", "space_group": "Pnnm", "property": "refractive index and optical absorption", "method": {"name": "r²SCAN by independent particles, moved to HSE06's gap, without excitons, local fields, phonons or spin–orbit coupling", "program": "dft", "known_error": "In our tests on 54 crystals with direct gaps over 1.2 eV, it missed the refractive index measured below the gap by 3% on average, while Abbe numbers were about a quarter too high, and absorption near the edge was often only half the measured."}, "notes": ["The onsets share the error of HSE06's gap. In our tests on 150 semiconductors to which it gave 1 to 4 eV, HSE06 missed the measured gap by 0.3 eV on average, and was up to about 1 eV too narrow in ionic ones."], "caution": "Some of these results are doubtful; see the notes after them.", "structure": {"cell": {"a": 11.469, "b": 14.888, "c": 3.829}, "sites": [["Ga", "4g", 0.0429, 0.1982, 0], ["Ga", "4g", 0.1144, 0.4342, 0], ["Ga", "4g", 0.149, 0.056, 0], ["Ga", "4g", 0.1441, 0.7175, 0], ["Se", "4g", 0.3491, 0.4528, 0], ["Se", "4g", 0.3573, 0.1103, 0], ["Se", "4g", 0.3455, 0.7787, 0]], "relaxed_in": "r²SCAN", "starting_structure": "a guess, made by putting other elements into another crystal's structure, and relaxing or resizing it with learned potentials"}, "values": {"refractive_index_at_long_wavelengths": 3.26, "electronic_permittivity": 10.6, "refractive_index_at_589_nm": 3.83, "refractive_index_at_589_nm_by_polarisation": {"along a": 3.97, "along b": 3.97, "along c": 3.54}, "birefringence_at_long_wavelengths": 0.25, "birefringence_at_589_nm": 0.431, "abbe_number": null, "onset_of_direct_absorption_at_1_per_μm_eV": 1.29, "onset_above_band_gap_eV": 0.08, "onset_of_direct_absorption_at_10_per_μm_eV": 2.26, "direct_absorption_at_589_nm_per_μm": 7.9, "efficiency_of_an_ideal_solar_cell_0.5_μm_thick_by_direct_absorption_percent": 28.8}, "ground_state": {"method": "r²SCAN", "program": "dft", "energy_above_hull_meV_per_atom": 110, "magnetic_order": "none"}, "notes_on_the_results": {"notes": ["Every transition is moved up by 0.26 eV, which makes the least direct gap 1.21 eV, as in HSE06. That is also its band gap.", "The transition across r²SCAN's least direct gap, at Γ, is allowed: its Kane energy 2|p|²/m is 2.23 eV, as a mean over polarisations (0.00 along a, 6.7 along b and 0.00 along c).", "Some polarisation reaches 1 per μm at 1.22 eV, and at 1.79 eV all of them do, a spread of 0.57 eV. By axis, it is first reached at 1.59 eV along a, 1.22 eV along b and 1.79 eV along c.", "Up to 8 eV, the mean ε₂, smoothed by 0.1 eV, has a peak of 16 at 4.3 eV.", "Light of 589 nm lies above the direct gap, so the index there is the real part of a complex one, which we haven't tested and which can change fast with the wavelength. The mean index rises by 0.3650 from 656 to 486 nm, for an Abbe number of 7.8, which doesn't count, since the crystal absorbs at or near those wavelengths.", "Sunlight (AM1.5G) offers 39.5 mA/cm² above the band gap of 1.21 eV, of which a film 500 nm thick on a mirror, with no reflection at its front, absorbs 34.3. With only the radiative loss of a perfect absorber with that gap, a film's efficiency would be 28.8%.", "The remaining notes are on the crystal's structure and ground state.", "At its size, the gap in r²SCAN is typically 20 to 40% too narrow, by our tests, and can be under half the real one."]}, "run_times": {"this_property": ["HSE06 single point with band energies (28 atoms, 24 k-points, bands at 7 k-points): 66 s on 32 vCPUs (AMD EPYC).", "r²SCAN single point with independent-particle optics, 2 runs (28 atoms, 60 k-points): 38 s (1 k-point for the optics, 41 empty bands) and 22 min (121 empty bands, k·p interpolation between the k-points) on 16 vCPUs (AMD EPYC).", "Together these used 6.6 vCPU-hours."]}}